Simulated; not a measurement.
{"formula": "ScIr2", "space_group": "Fd-3m", "property": "an error bar on a formation energy", "method": {"name": "BEEF-vdW's ensemble, starting from the crystal as relaxed in r²SCAN", "program": "VASP 6.6.1", "settings": {"compare": "elements"}, "run_in": "BEEF-vdW", "as_run": ["Energies in BEEF-vdW, by VASP. Each spread is one standard deviation over its ensemble of functionals, with the structures and densities held.", "The crystal was relaxed again in BEEF-vdW, without spin, as its ground state had no moments, and its volume grew by 2.5%."], "by_quantity": ["formation energy: BEEF-vdW, with its ensemble's spread"], "in_general": "The crystal, its elements and competing phases are relaxed in BEEF-vdW, which has an ensemble of variants (Wellendorff et al., 2012). All variants are GGAs with the same dispersion, so their spread misses shared errors. Of our 124 nonmagnetic compounds, 65% had a measured enthalpy within one spread. BEEF-vdW's formation enthalpies averaged 0.18 eV per atom too shallow for insulators, 0.12 for carbides, nitrides and borides, and about right for intermetallics. VASP gives the energies, their parts, forces and stresses, and ASE makes the ensemble's members from the parts. Our own scripts step the structures to their minima, take differences between phases, and work out the members' spread and shares."}, "notes": ["Energies in BEEF-vdW, by VASP. Each spread is one standard deviation over its ensemble of functionals, with the structures and densities held.", "It wasn't set against any competing phase."], "values": {"formation_energy_in_BEEF-vdW_in_eV_per_atom": -0.725, "spread_of_the_formation_energy_over_BEEF-vdW's_ensemble_in_eV_per_atom": 0.111}, "structure": {"origin_choice": 2, "cell": {"a": 7.359}, "sites": [["Sc", "8a", 0.125, 0.125, 0.125], ["Ir", "16d", 0.5, 0.5, 0.5]], "relaxed_in": "r²SCAN", "starting_structure": "a measured one from the Crystallography Open Database"}, "notes_on_the_results": {"notes": ["The crystal was relaxed again in BEEF-vdW, without spin, as its ground state had no moments, and its volume grew by 2.5%.", "Formation energy: −0.725 eV per atom, with a spread of 0.111, from hcp Sc (space group P6_3/mmc, ferromagnetic in BEEF-vdW, unlike the real metal) and fcc Ir (space group Fm-3m)."], "on_the_method": {"uncertainty_of_the_calculation": {"formation energy": "0.11 eV per atom"}}}, "run_times": {"this_calculation": ["VASP, BEEF-vdW single point, 2 runs (6 atoms): 20 s (4×4×4 k-mesh, light settings) and 38 s (432 k-points) on 16 vCPUs (AMD EPYC).", "The learned potential PET-OMat, finite-difference Hessian to precondition DFT's relaxation (6 atoms): 12 s on 4 vCPUs (AMD EPYC).", "VASP, BEEF-vdW relaxation (6 atoms, 6×6×6 k-mesh, 3 steps): 88 s on 16 vCPUs (AMD EPYC).", "VASP, BEEF-vdW single point with its error ensemble, 3 runs: from 21 s (1 atom, 19×19×19 k-mesh) to 95 s (2 atoms, 2,560 k-points, spin-polarised) on 16 vCPUs (AMD EPYC), summing to 2.6 min.", "Together these used 81 vCPU-minutes."]}}